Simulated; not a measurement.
{"formula": "PdPuO4", "space_group": "P2_1/c", "property": "effective masses", "method": {"name": "r²SCAN without spin–orbit coupling or phonons, as the bare bands' conductivity masses, averaged over each edge's carriers at 300 K", "program": "The DFT code and BoltzTraP2 26.3.1", "known_error": "We have no test on magnets or on bands as narrow as its electrons', whose masses depend strongly on the functional, and whose real carriers often hop as small polarons."}, "notes": ["A carrier's mass is the harmonic mean over directions.", "The distance to the next band is the least at one k-point, among the states within 0.1 eV of the edge.", "The moments are held in their order, which a real crystal may have lost at 300 K. Another order, even of nearly the same energy, can halve or double a heavy mass.", "In reality an actinide's 5f bands are much changed by spin–orbit coupling and by correlation, which are left out, so the figures for any edge that is made of them are only a rough guide.", "The remaining notes are on the crystal's structure and ground state.", "A partly filled 5f shell has several states in r²SCAN, and a calculation can end in one that is up to 0.1 eV per atom above the lowest, with another gap and another ranking of the magnetic orders.", "r²SCAN puts the filled 5f levels of plutonium too high and the empty ones too low, so the real gap may be much wider than r²SCAN's, as it was by 1.5 to 2 eV in our tests of three dioxides.", "r²SCAN can choose the wrong magnetic order, or give one to a crystal that really has none."], "caution": "Some of these results are doubtful; see the notes after them.", "structure": {"cell": {"a": 5.83, "b": 5.109, "c": 6.056, "beta": 116.86}, "sites": [["Pd", "2a", 0, 0, 0], ["Pu", "2d", 0.5, 0, 0.5], ["O", "4e", 0.1548, 0.1862, 0.3423], ["O", "4e", 0.3439, 0.6767, 0.6495]], "relaxed_in": "r²SCAN", "starting_structure": "a calculated one from the Alexandria database"}, "values": {"electron_mass_mₑ": 3.4, "electron_masses_by_direction_mₑ": {"along c": 1.9, "along b": 2.8, "normal to the bc plane": 42}, "electron_density_of_states_mass_mₑ": 7.2, "effective_density_of_conduction_states_at_300_K_per_cm3": 4.9e+20, "distance_to_the_next_conduction_band_of_its_spin_eV": 0.0, "hole_mass_mₑ": 1.7, "hole_masses_by_direction_mₑ": {"at 3° from c": 1.1, "along b": 1.3, "at 3° from the normal to the bc plane": 9.7}, "hole_density_of_states_mass_mₑ": 2.6, "effective_density_of_valence_states_at_300_K_per_cm3": 1e+20, "distance_to_the_next_valence_band_of_its_spin_eV": 0.0}, "ground_state": {"method": "r²SCAN", "program": "dft", "energy_above_hull_meV_per_atom": 107, "magnetic_order": "antiferromagnetic"}, "notes_on_the_results": {"notes": ["The gap of these bands, 0.38 eV, is well under HSE06's, 1.80, but HSE06 can overstate the gaps of such compounds, so either may be the nearer.", "The real crystal may be a metal, without these band edges.", "The magnetic cell is twice as large as the crystal's primitive cell. That folds the bands, so the next band can be the same one, brought from another wavevector.", "The remaining notes are on the crystal's structure and ground state.", "The ground state's moments on plutonium are the spins alone, without the orbital moments that spin–orbit coupling brings. The real moments on plutonium, and their order, may be quite different, or they may vanish.", "In its magnetic order, a distortion shifts atoms by up to 0.01 Å, which is averaged out in the structure that is given."]}, "run_times": {"this_property": ["r²SCAN single point with band energies, 6 runs (24 atoms, 288 k-points, spin-polarised): from 10 min (bands at 254 k-points) to 16 min (bands at 279 k-points) on 32 vCPUs (Intel Xeon), summing to 78 min.", "BoltzTraP2, band interpolation and Boltzmann transport (24 atoms, 8 bands, 803 irreducible k-points): 28 s on 4 vCPUs (AMD EPYC).", "Together these used 42 vCPU-hours."]}}